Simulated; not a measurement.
{"formula": "CrMnAs", "space_group": "P4/nmm", "property": "band gap", "method": {"name": "HSE06, without phonons or spin–orbit coupling", "program": "dft", "known_error": "In our tests HSE06 closed several narrow gaps, of up to 0.3 eV, and an optical one of 0.75 eV. A zero can also be false where the real crystal has a lower symmetry."}, "notes": ["The run keeps the crystal's symmetry, so it could miss a gap that needs orbitals or charges to order.", "The remaining notes are on the crystal's structure and ground state.", "r²SCAN puts the magnetic metals Cr, Fe and Co too low in energy beside many of their compounds, so one that has been made can seem unstable, most of all where that element is among its competing phases.", "r²SCAN can give a metal moments that are too large, or that the real one lacks, and can choose the wrong order.", "r²SCAN's large moments on Cr or Mn made several metals' volumes over 5% too large in our tests."], "caution": "The crystal's structure or ground state is in some doubt; see the notes after the results.", "values": {"band_gap_eV": 0.0}, "structure": {"origin_choice": 2, "cell": {"a": 3.883, "c": 6.407}, "sites": [["Cr", "2a", 0.75, 0.25, 0], ["Mn", "2c", 0.25, 0.25, 0.3387], ["As", "2c", 0.25, 0.25, 0.733]], "relaxed_in": "r²SCAN", "starting_structure": "a calculated one from the Open Quantum Materials Database"}, "ground_state": {"method": "r²SCAN", "program": "dft", "energy_above_hull_meV_per_atom": 20, "band_gap_eV": 0.0, "magnetic_order": "antiferromagnetic"}, "notes_on_the_results": {"notes": ["The bands touch, cross or nearly do, so any gap is under 0.05 eV.", "The band edges aren't followed once the gap has closed, so how far the bands overlap or have crossed is unknown.", "The remaining notes are on the crystal's structure and ground state.", "In its magnetic order, a distortion strains the crystal by up to 0.5% and shifts atoms by up to 0.05 Å, which is averaged out in the structure that is given."]}, "run_times": {"this_property": ["HSE06 single point with band energies (6 atoms, 245 k-points, bands at 10 k-points, spin-polarised): 4.5 min on 16 vCPUs (AMD EPYC).", "HSE06 single point (6 atoms, 245 k-points, spin-polarised): 2.5 min on 16 vCPUs (AMD EPYC).", "Together these used 1.9 vCPU-hours."]}}